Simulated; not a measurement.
{"formula": "NaAgPuCl6", "space_group": "P-31c", "property": "relaxed structure and formation energy", "method": {"name": "r²SCAN+U (U = 1 eV on Pu)", "program": "dft", "known_error": "On 18 oxides and halides of Np and Pu in our tests, each left out of the fit of its elements' energies, it missed measured formation enthalpies by 0.04 eV per atom on average, but, partly against estimated enthalpies, it put some halides 0.05 to 0.27 too low."}, "notes": ["A learned potential took the relaxation's first steps, and DFT finished it. No distortion of lower symmetry was looked for, except any that an order of spins or orbitals brings, so the crystal may be unstable against one.", "The values with spin–orbit coupling rest on a further run, with no atom moved and the spins started along c. All the others leave it out.", "The hull is built from a list of measured and predicted phases of these elements, in the same method. Most of those were relaxed by a learned potential and then loosely by DFT, which in a few left the potential's cell as it was.", "The energies of the metals with a U, and of O₂, F₂ and Cl₂, each have a shift that is fitted to measured formation enthalpies.", "The density takes Pu's mass number as 244.", "The formation energy is relative to bcc Na, fcc Ag, Pu's fitted energy and Cl₂'s fitted energy.", "Our list of phases has no other structure of this formula, so none was compared.", "The moments on plutonium are the spins alone, without the orbital moment, which opposes the spin and is usually as large or larger. The real moments on plutonium, and their order, may be quite different, or they may vanish.", "Plutonium has no stable isotope, so this crystal is radioactive.", "The formation energy isn't corrected for spin–orbit coupling.", "In our tests on NpO₂ and PuO₂, the gap in r²SCAN+U was 0.9 to 1.4 eV too narrow (against the measured gaps in McCleskey et al., J. Appl. Phys. 113, 013515, 2013).", "r²SCAN+U can choose the wrong magnetic order, or give one to a crystal that really has none."], "caution": "Some of these results are doubtful; see the notes after them.", "values": {"formation_energy_eV_per_atom": -1.742, "energy_above_hull_meV_per_atom": 7, "band_gap_eV": 1.04, "gap_is_direct": true, "least_direct_gap_eV": 1.04, "density_g_per_cm3": 4.06, "volume_Å3_per_atom": 26.69, "magnetic_order": "ferromagnetic", "kind_of_order_is_decided_in_this_method": false, "net_moment_μB_per_formula_unit": 4.0, "band_gap_with_spin_orbit_eV": 1.05, "dimensions_of_bonding": 3, "is_polar": false, "nearest_neighbours_Å": {"Pu–Cl": 2.62, "Ag–Cl": 2.76, "Na–Cl": 2.78}, "neighbours": {"Na": "6 Cl at 2.78 Å [NaCl₆ octahedron, angles 83 to 95°]", "Ag": "6 Cl at 2.76 Å [AgCl₆ octahedron, angles 87 to 93°]", "Pu": "6 Cl at 2.62 Å [PuCl₆ octahedron]", "Cl": "1 Pu at 2.62 Å, 1 Ag at 2.76 Å and 1 Na at 2.78 Å"}, "shortest_distances_of_other_pairs_Å": {"Na–Pu": 3.95}, "lowest_mixture_of_other_formulas": [{"formula": "Na2PuCl6", "space_group": "P4_2/mnm", "share_of_atoms": 0.5, "formation_energy_eV_per_atom": -2.075, "structure_is_from": "OQMD"}, {"formula": "Ag3Cl4", "space_group": "P-1", "share_of_atoms": 0.259, "formation_energy_eV_per_atom": -0.613, "structure_is_by_analogy": true}, {"formula": "PuCl3", "space_group": "P6_3/m", "share_of_atoms": 0.148, "formation_energy_eV_per_atom": -2.461, "structure_is_from": "the Materials Project"}, {"formula": "PuCl4", "space_group": "I4_1/a", "share_of_atoms": 0.093, "formation_energy_eV_per_atom": -2.027, "structure_is_by_analogy": true}], "energy_above_that_mixture_meV_per_atom": 7}, "structure": {"cell": {"a": 6.838, "c": 11.864}, "sites": [["Na", "2c", "1/3", "2/3", 0.25], ["Ag", "2b", 0, 0, 0], ["Pu", "2d", "2/3", "1/3", 0.25], ["Cl", "12i", 0.0186, 0.3476, 0.6263]], "relaxed_in": "r²SCAN+U (U = 1 eV on Pu)", "before_relaxation": {"source": "a calculated one from the Alexandria database", "space_group": "P-31c", "cell": {"a": 6.887, "c": 12.055}, "sites": [["Na", "2c", "1/3", "2/3", 0.25], ["Ag", "2b", 0, 0, 0], ["Pu", "2d", "2/3", "1/3", 0.25], ["Cl", "12i", 0.0245, 0.3515, 0.6266]]}}, "notes_on_the_results": {"notes": ["The lowest orders that were compared lie within 1 meV per magnetic atom of each other, so in this method the crystal would order only below about 10 K, if at all, unless other pairs of spins couple more strongly.", "Through its 6 Cl, Na shares edges with 3 Pu, and corners with 6 Ag. Through its 6 Cl, Ag shares corners with 6 Na and 6 Pu. Through its 6 Cl, Pu shares edges with 3 Na, and corners with 6 Ag.", "The magnetic order is undecided, since the lowest states are too close to rank with confidence.", "An order of the f orbitals strains the crystal by up to 0.7% and shifts atoms by up to 0.05 Å, which is averaged out in the structure that is given.", "Occupations of the f shells' natural orbitals, out of 1 for each spin, with U = 1 eV on Pu: Pu, majority 0.99 × 4, 0.21, 0.20, 0.09 and minority 0.12, 0.11, 0.09, 0.04, 0.03 × 2, 0.00. These 5f orbitals are found without spin–orbit coupling, which would mix them, so the real states are combinations of them.", "The electrons with a U may settle in several states, and this is the lowest that a search found in this cell. The orbitals with a U have less symmetry than the starting structure, and the atoms were free to follow.", "The band gap is direct, at M. Both edges of the gap belong to the majority spin."]}, "run_times": {"relaxation_and_ground_state": ["The learned potential PET-OMat, first guess at the structure, which DFT may not use (18 atoms): 9 s on 4 vCPUs (AMD EPYC).", "r²SCAN+U single point, 10 runs (18 atoms, spin-polarised): from 30 s (12 k-points, light settings) to 12 min (24 k-points) on 4 vCPUs (Intel Xeon), summing to 24 min.", "r²SCAN+U single point, 11 runs (spin-polarised): from 18 s (18 atoms, 18 k-points, light settings) to 7.4 min (72 atoms, 20 k-points) on 16 vCPUs, summing to 14 min.", "r²SCAN+U search for the lowest filling of the orbitals, 3 runs (18 atoms, 12 k-points, spin-polarised, light settings): 57 s to 14 min each on 4 vCPUs (Intel Xeon), summing to 24 min.", "r²SCAN+U relaxation, 6 runs (18 atoms, spin-polarised): from 2.6 min to 3.5 min (both of those: 80 k-points, 2 steps) on 16 vCPUs (AMD EPYC), summing to 18 min.", "r²SCAN+U single point with band energies, 3 runs (18 atoms, spin-polarised): from 28 s (18 k-points, bands at 12 k-points) to 3.4 min (80 k-points, bands at 55 k-points) on 16 vCPUs, summing to 6.6 min.", "r²SCAN+U+SOC single point with band energies (18 atoms, 18 k-points, bands at 12 k-points): 4.5 min on 16 vCPUs (AMD EPYC).", "Together these used 15 vCPU-hours."]}}